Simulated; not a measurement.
{"material": "amorphous SiO₂/largely crystalline HfO₂ with an oxide layer of 50% W and 50% Zr", "family": "dipole layers between amorphous silica and largely crystalline hafnia", "design": {"dopant": "W", "codopant": "Zr", "share": 50}, "added_cations_1e14_per_cm2": {"W": 3.63, "Zr": 3.63}, "method": "Learned potentials made this structure. NEP89 quenched the two films, and PET-MAD relaxed them, and then, with every mass set to 25 u, melted the middle of the stack at 5000 K, held it at 3200 K for 4.5 ps, cooled it to 1400 K in 9 ps and then to 100 K, and relaxed it. r²SCAN at 500 eV (PAW, Γ point, dipole correction) then relaxed it for up to 12 steps, towards 0.12 eV/Å. Atoms tagged 0 stayed where the potentials put them, and those tagged 2 moved as one body. The undoped stacks' and crystalline oxides' values were calculated beforehand in the DFT code, with the same PAW files. A threshold shift is the vacuum step of a blank, which is the same stack with a layer of HfO₂, less this stack's.", "check_against_measurements": "This method missed its check: for six elements, differences between mean shifts were 0.32 V off, where 0.25 was allowed and predicting no change gives 0.44. That supports a large change's direction, and not its size. The other quantities are unchecked. No measured shift was compared for W. No measured shift was compared for Zr.", "limits": "There is no silicon channel, gate metal or fixed charge, and the layer was put at the interface by hand. The potentials have no explicit long-range electrostatics. PET-MAD's energies favour large dipoles more than r²SCAN's do, so it probably exaggerates differences between layers. The slab's free faces can set its gap. The melt's height is fixed by an assumed volume for each oxide, which the added thickness mostly repeats.", "note": "This is one small glass. Its step scatters from glass to glass by 0.6 to 1.2 V, depending on the layer, so only the mean of many is a prediction. A state's shares are as the DFT code divides it among the atoms, and another division would give other shares.", "zero_of_the_shifts": "The blank only adds HfO₂ to HfO₂, which should shift nothing, yet its vacuum step lies 0.26 ± 0.05 V from that of the stack with no layer, for an unknown cause. So the zero of these shifts is unsure by about that much, and those from the blank were mostly more negative than the measured ones. This layer's mean shift is negative from the blank and positive from the stack with no layer, so the calculation doesn't show which way it moves a threshold.", "threshold_shift_of_all_cells_V": {"mean": -0.053, "standard_error": 0.065, "cells": 128, "mean_from_the_stack_with_no_layer": 0.211}, "r2SCAN": {"vacuum_step_hafnia_less_silica_eV": -0.842, "slab_gap_eV": 2.577, "highest_filled_state_shares": {"O": 0.96, "Si": 0.0, "Hf": 0.04, "Zr": 0.0, "W": 0.0}, "lowest_empty_state_shares": {"O": 0.38, "Si": 0.01, "Hf": 0.03, "Zr": 0.01, "W": 0.58}, "threshold_shift_V": -1.013, "largest_force_left_eV_per_angstrom": 0.104, "dopants": {"W": {"effective_coordination_number": 4.52, "oxygen_bond_angstrom": 1.835, "share_of_its_oxygens_on_Si": 0.06, "share_of_its_oxygens_on_Hf": 0.5}, "Zr": {"effective_coordination_number": 5.13, "oxygen_bond_angstrom": 2.066, "share_of_its_oxygens_on_Si": 0.25, "share_of_its_oxygens_on_Hf": 0.5}}, "Si_O_Si_bridges": 44, "oxygens_on_one_Si": 8, "O_O_bonds": 0}, "structure_from_the_learned_potentials": {"cell_angstrom": [10.5, 10.5, 30.0], "elements": "O O O O O O O O O O Si O O Si O Si O Si Si Si O O Si O Si Si O O O O O O O O O Si Si Si Si O O O O Si Si Si Si O O O O O O Si O Si Si Si O Si Si O O O Si O O O O O O O Hf O O Hf O O O Hf Hf O Hf O Hf Hf Hf Hf O Hf O O Hf O O O Hf Hf Hf O O O O O O O O O O O O Hf Hf O Hf Hf O O O Hf O O Hf O O O O O Hf O O O O O O Hf O O Hf O O O O Hf Zr O O O O O W O W Zr Zr O O O O O O O O O O Zr W W O O O O", "tags": "0000001010011001100101110011100000010111111100110101001010111010101111111112112222111122112121221122222111122212112212111111212121221221221122221111111111111111111111111111", "positions_angstrom": [[5.554, 1.892, 6.172], [6.562, 4.452, 5.664], [10.26, 9.547, 7.609], [0.335, 1.472, 8.728], [4.855, 10.169, 7.536], [3.696, 0.195, 5.196], [5.062, 3.425, 14.21], [0.95, 10.071, 5.282], [0.07, 7.801, 12.391], [6.982, 8.707, 7.637], [5.445, 3.518, 6.466], [9.99, 8.68, 15.202], [5.304, 10.125, 12.076], [2.313, 3.588, 6.1], [0.058, 5.784, 7.875], [3.26, 7.482, 9.335], [0.416, 3.289, 13.58], [0.138, 5.9, 6.26], [1.889, 1.726, 8.332], [3.52, 3.7, 14.482], [4.656, 7.613, 8.441], [1.92, 8.038, 8.499], [9.946, 6.328, 12.754], [7.888, 3.413, 9.32], [2.177, 0.62, 5.656], [10.296, 10.442, 8.938], [4.37, 2.135, 11.523], [2.364, 0.68, 12.177], [8.94, 1.953, 11.258], [8.821, 9.131, 5.579], [3.919, 3.954, 6.008], [5.776, 3.847, 8.056], [0.394, 7.495, 5.911], [2.238, 0.575, 7.264], [6.264, 9.827, 5.396], [5.245, 8.694, 11.245], [7.304, 8.705, 6.024], [2.813, 1.842, 11.172], [0.947, 6.718, 8.936], [8.43, 6.237, 12.108], [8.708, 0.549, 9.112], [6.632, 5.722, 10.083], [3.737, 8.188, 10.761], [1.362, 4.092, 12.55], [7.601, 5.665, 6.106], [6.919, 4.729, 8.86], [8.061, 1.87, 9.879], [2.705, 4.573, 13.385], [7.612, 5.646, 7.728], [2.364, 6.079, 9.617], [9.173, 5.46, 5.66], [8.671, 9.178, 11.4], [2.057, 3.175, 7.647], [10.387, 9.056, 6.067], [0.35, 9.737, 10.292], [5.102, 0.3, 6.052], [6.871, 6.037, 11.669], [5.566, 8.991, 8.402], [10.24, 7.264, 9.89], [10.064, 8.453, 10.988], [5.665, 1.183, 11.619], [7.103, 7.134, 5.569], [6.011, 7.424, 11.941], [1.957, 2.213, 5.233], [6.434, 3.436, 13.377], [1.336, 4.87, 5.75], [5.986, 9.216, 9.913], [6.318, 4.663, 12.33], [1.896, 3.164, 11.341], [7.775, 3.595, 14.236], [2.822, 1.463, 9.607], [6.558, 1.313, 10.28], [2.059, 0.613, 14.131], [6.731, 5.124, 17.534], [7.959, 7.242, 21.144], [1.239, 7.174, 23.272], [2.759, 2.314, 14.737], [1.434, 4.198, 21.126], [8.238, 5.808, 24.748], [9.989, 4.509, 24.377], [4.741, 1.924, 23.275], [4.741, 5.805, 24.744], [2.842, 5.506, 20.759], [8.9, 2.278, 21.011], [9.893, 0.608, 20.481], [0.77, 7.829, 19.479], [6.487, 9.757, 24.374], [6.491, 4.512, 24.375], [0.074, 0.249, 13.504], [8.136, 8.317, 19.52], [6.487, 8.285, 22.982], [2.982, 1.238, 18.826], [1.238, 1.923, 23.276], [2.146, 9.32, 19.646], [1.237, 8.614, 24.797], [8.236, 0.556, 24.751], [3.02, 0.356, 20.742], [9.926, 4.095, 21.011], [9.986, 9.759, 24.375], [2.99, 3.034, 22.99], [9.989, 3.035, 22.989], [8.236, 8.614, 24.794], [4.742, 3.365, 24.801], [3.656, 10.098, 14.896], [0.167, 0.694, 18.692], [4.546, 6.987, 21.061], [1.204, 1.316, 21.17], [4.735, 0.555, 24.747], [9.989, 8.284, 22.985], [2.988, 8.286, 22.985], [0.808, 8.476, 17.515], [8.238, 7.173, 23.27], [4.491, 8.336, 19.195], [10.268, 4.165, 19.126], [4.738, 7.173, 23.27], [2.99, 4.509, 24.377], [9.667, 1.85, 15.525], [1.239, 5.804, 24.745], [4.628, 9.678, 20.499], [8.517, 4.191, 18.24], [2.885, 4.204, 18.465], [5.81, 2.197, 18.493], [4.249, 2.766, 19.341], [9.931, 5.968, 14.338], [8.239, 3.366, 24.801], [6.32, 7.282, 19.158], [9.986, 5.756, 22.789], [9.947, 9.007, 20.363], [8.239, 1.922, 23.277], [4.365, 1.877, 21.082], [1.238, 3.362, 24.804], [2.981, 0.507, 22.79], [2.765, 6.735, 18.952], [2.989, 5.758, 22.79], [9.984, 0.506, 22.791], [1.664, 10.361, 17.794], [4.738, 8.613, 24.798], [6.486, 0.507, 22.79], [7.122, 0.8, 17.989], [1.369, 6.915, 21.149], [1.236, 0.554, 24.749], [6.49, 5.757, 22.787], [6.491, 3.036, 22.987], [2.987, 9.76, 24.375], [10.021, 7.11, 16.42], [9.493, 7.081, 18.593], [5.702, 8.294, 15.528], [9.436, 4.965, 16.599], [8.589, 10.211, 16.89], [6.582, 1.9, 12.769], [4.918, 9.731, 16.198], [8.114, 0.009, 14.224], [6.386, 6.515, 16.417], [6.347, 5.833, 20.652], [9.546, 3.788, 14.945], [5.953, 0.681, 16.126], [1.455, 6.087, 16.638], [7.954, 4.69, 20.209], [1.046, 0.174, 15.892], [8.317, 2.361, 17.776], [7.942, 7.401, 16.57], [3.527, 9.294, 17.409], [5.864, 9.48, 17.979], [3.507, 4.556, 15.888], [6.381, 5.793, 14.887], [8.942, 0.371, 12.416], [9.518, 10.497, 15.397], [2.992, 5.589, 17.323], [7.946, 10.358, 19.603], [4.716, 4.548, 20.307], [0.461, 5.304, 11.983], [4.519, 6.65, 17.122]]}, "structure_after_r2SCAN": {"cell_angstrom": [10.5, 10.5, 30.0], "elements": "O O O O O O O O O O Si O O Si O Si O Si Si Si O O Si O Si Si O O O O O O O O O Si Si Si Si O O O O Si Si Si Si O O O O O O Si O Si Si Si O Si Si O O O Si O O O O O O O Hf O O Hf O O O Hf Hf O Hf O Hf Hf Hf Hf O Hf O O Hf O O O Hf Hf Hf O O O O O O O O O O O O Hf Hf O Hf Hf O O O Hf O O Hf O O O O O Hf O O O O O O Hf O O Hf O O O O Hf Zr O O O O O W O W Zr Zr O O O O O O O O O O Zr W W O O O O", "tags": "0000001010011001100101110011100000010111111100110101001010111010101111111112112222111122112121221122222111122212112212111111212121221221221122221111111111111111111111111111", "positions_angstrom": [[5.554, 1.892, 6.172], [6.562, 4.452, 5.664], [10.26, 9.547, 7.609], [0.335, 1.472, 8.728], [4.855, 10.169, 7.536], [3.696, 0.195, 5.196], [4.851, 3.4, 14.298], [0.95, 10.071, 5.282], [-0.053, 7.771, 12.449], [6.982, 8.707, 7.637], [5.445, 3.518, 6.466], [9.563, 8.681, 15.371], [5.236, 10.161, 12.063], [2.313, 3.588, 6.1], [0.058, 5.784, 7.875], [3.24, 7.496, 9.313], [0.248, 3.23, 13.755], [0.138, 5.9, 6.26], [1.889, 1.726, 8.332], [3.315, 3.66, 14.645], [4.656, 7.613, 8.441], [1.897, 8.03, 8.471], [9.778, 6.325, 12.862], [7.878, 3.412, 9.332], [2.177, 0.62, 5.656], [10.296, 10.442, 8.938], [4.228, 2.133, 11.55], [2.199, 0.727, 12.349], [8.863, 1.932, 11.323], [8.821, 9.131, 5.579], [3.919, 3.954, 6.008], [5.776, 3.847, 8.056], [0.394, 7.495, 5.911], [2.238, 0.575, 7.264], [6.264, 9.827, 5.396], [5.182, 8.734, 11.23], [7.304, 8.705, 6.024], [2.655, 1.832, 11.27], [0.942, 6.711, 8.95], [8.282, 6.229, 12.174], [8.699, 0.569, 9.132], [6.597, 5.686, 10.102], [3.677, 8.257, 10.716], [1.178, 4.035, 12.7], [7.601, 5.665, 6.106], [6.919, 4.729, 8.86], [8.034, 1.874, 9.914], [2.521, 4.514, 13.52], [7.612, 5.646, 7.728], [2.365, 6.086, 9.618], [9.173, 5.46, 5.66], [8.614, 9.153, 11.384], [2.057, 3.175, 7.647], [10.387, 9.056, 6.067], [0.317, 9.7, 10.286], [5.102, 0.3, 6.052], [6.74, 6.038, 11.694], [5.566, 8.991, 8.402], [10.254, 7.231, 9.936], [10.023, 8.435, 11.016], [5.555, 1.237, 11.63], [7.103, 7.134, 5.569], [5.909, 7.444, 11.921], [1.957, 2.213, 5.233], [6.213, 3.492, 13.444], [1.336, 4.87, 5.75], [5.968, 9.237, 9.913], [6.096, 4.726, 12.395], [1.719, 3.144, 11.457], [7.552, 3.692, 14.296], [2.706, 1.454, 9.69], [6.51, 1.345, 10.326], [1.716, 0.642, 14.288], [6.246, 5.068, 17.688], [7.396, 7.059, 21.39], [0.629, 6.973, 23.508], [2.578, 2.262, 14.932], [0.858, 4.039, 21.344], [7.629, 5.607, 24.984], [9.379, 4.308, 24.612], [4.132, 1.724, 23.511], [4.132, 5.604, 24.98], [2.27, 5.346, 20.998], [8.324, 2.09, 21.209], [9.324, 0.427, 20.688], [0.239, 7.677, 19.684], [5.877, 9.556, 24.61], [5.882, 4.311, 24.611], [-0.224, 0.234, 13.605], [7.611, 8.127, 19.761], [5.878, 8.084, 23.218], [2.398, 1.109, 19.065], [0.628, 1.722, 23.512], [1.589, 9.174, 19.84], [0.628, 8.413, 25.033], [7.627, 0.355, 24.987], [2.438, 0.194, 20.971], [9.336, 3.906, 21.215], [9.377, 9.558, 24.611], [2.38, 2.833, 23.226], [9.379, 2.834, 23.224], [7.626, 8.413, 25.03], [4.133, 3.164, 25.037], [3.167, 9.982, 15.077], [-0.395, 0.531, 18.899], [3.976, 6.824, 21.296], [0.61, 1.136, 21.402], [4.126, 0.354, 24.982], [9.379, 8.084, 23.221], [2.379, 8.085, 23.22], [0.28, 8.364, 17.704], [7.629, 6.972, 23.505], [3.943, 8.179, 19.398], [9.723, 3.995, 19.338], [4.128, 6.972, 23.506], [2.38, 4.308, 24.613], [9.288, 1.865, 15.664], [0.63, 5.603, 24.981], [4.055, 9.527, 20.69], [8.027, 4.125, 18.377], [2.403, 4.044, 18.569], [5.254, 1.978, 18.777], [3.695, 2.602, 19.58], [9.694, 5.988, 14.455], [7.63, 3.165, 25.037], [5.785, 7.143, 19.41], [9.376, 5.555, 23.025], [9.412, 8.831, 20.595], [7.629, 1.721, 23.512], [3.761, 1.718, 21.324], [0.628, 3.162, 25.04], [2.372, 0.306, 23.026], [2.246, 6.571, 19.151], [2.379, 5.557, 23.026], [9.375, 0.306, 23.027], [1.128, 10.27, 17.987], [4.129, 8.412, 25.034], [5.876, 0.306, 23.026], [6.614, 0.684, 18.16], [0.786, 6.746, 21.356], [0.626, 0.353, 24.985], [5.881, 5.556, 23.023], [5.882, 2.835, 23.223], [2.378, 9.559, 24.611], [9.579, 7.071, 16.56], [8.971, 6.934, 18.795], [5.205, 8.205, 15.688], [8.999, 4.905, 16.735], [8.092, 10.253, 16.936], [6.428, 1.981, 12.792], [4.402, 9.616, 16.409], [7.791, 0.023, 14.246], [5.913, 6.47, 16.589], [5.777, 5.671, 20.887], [9.299, 3.79, 15.072], [5.414, 0.583, 16.344], [1.012, 5.971, 16.79], [7.393, 4.554, 20.361], [0.634, 0.186, 16.06], [7.739, 2.296, 17.962], [7.489, 7.337, 16.713], [3.0, 9.215, 17.619], [5.35, 9.312, 18.147], [3.214, 4.522, 16.044], [5.911, 5.739, 15.066], [8.7, 0.331, 12.458], [9.111, 10.505, 15.511], [2.543, 5.469, 17.49], [7.425, 10.172, 19.74], [4.142, 4.385, 20.54], [0.281, 5.255, 12.146], [4.046, 6.596, 17.376]]}, "run_times": ["melt and quench of 2 cells with the learned potential PET-MAD, 64 runs (172 atoms): 2,809 to 6,011 s each on 4 vCPUs (AMD EPYC, Intel Xeon).", "r²SCAN relaxation, 128 runs (172 atoms): 131 to 934 s each on 16 vCPUs (AMD EPYC, Intel Xeon).", "HSE06 single point, 4 runs (172 atoms): 763 to 1,164 s each on 16 vCPUs (Intel Xeon)."]}